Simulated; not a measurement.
{"formula": "BaYCuTe2Se", "space_group": "Cmcm", "property": "point defect", "of": {"defect": "K on Ba's site"}, "method": {"name": "HSE06 supercell at one k-point, with the atoms held where r²SCAN+rVV10 left them after a search in PBEsol, and corrected for its size", "program": "VASP 6.6.1, with our DFT code for the band gap and the permittivities, and pydefect 0.10.1 for the correction"}, "notes": ["Charges from +1 to −1 were calculated, in a supercell of 48 atoms whose images lie 9.8 Å apart. There, at one mean-value k-point, away from Γ, VASP relaxed eight defect structures with PBEsol, and then, with r²SCAN+rVV10, the best at each charge that the defect held. A relaxation stops, often at its first step in the second functional, once it is predicted to gain under 4 meV more in the first or 8 meV in the second, and that gain is counted. One that runs out of steps may have up to 50 meV left. The size correction (after Kumagai and Oba) uses a static permittivity of 13.5 to 15.3 by axis.", "Only the nearest neighbours are listed, so longer bonds may be left out.", "A shallow level's depth isn't the hybrid's own, since the model takes its mass and permittivity from the study in r²SCAN.", "The remaining notes are on the crystal's structure and ground state.", "r²SCAN+rVV10 puts Cu's and Ag's filled d levels too high, so such a compound's gap is typically 0.6 to 1.1 eV too narrow, and can close.", "With spin–orbit coupling a gap in r²SCAN+rVV10 is usually too narrow, so it needn't be nearer the real one than the gap without."], "caution": "Some of these results are doubtful; see the notes after them.", "values": {"host_band_gap_eV": 1.27, "stable_charges": [0, -1], "transition_levels": [{"charges": "0/-1", "above_valence_band_eV": 0.03, "below_conduction_band_eV": 1.24, "kind": "shallow acceptor"}]}, "structure": {"cell": {"a": 4.327, "b": 14.663, "c": 10.849}, "sites": [["Ba", "4c", 0, 0.2693, 0.25], ["Y", "4a", 0, 0, 0], ["Cu", "4c", 0, 0.5293, 0.25], ["Te", "8f", 0, 0.3595, 0.5609], ["Se", "4c", 0, 0.9383, 0.25]], "relaxed_in": "r²SCAN+rVV10", "starting_structure": "a calculated one from the Open Quantum Materials Database"}, "ground_state": {"method": "r²SCAN+rVV10", "program": "our DFT code", "energy_above_hull_meV_per_atom": 0, "magnetic_order": "none"}, "notes_on_the_results": {"notes": ["VASP then ran HSE06 on two of the defect's structures and on the perfect cell, with the atoms held. Those are the states that were stable in r²SCAN or might become so, and the hybrid hasn't tested any other charge. The valence-band top is the perfect cell's highest level, moved by r²SCAN's step from its k-point to the true top, and the gap of 1.3 eV is HSE06's by our DFT code. These values leave out spin–orbit coupling, which narrows the ground state's gap by 0.14 eV.", "As the Fermi level rises through the gap, the defect's charge goes from 0 to −1. (0/−1) is shallow: no deeper state of its hole was found, and a hydrogen-like model with a calculated band mass of 0.46 free-electron masses binds it by roughly 0.03 eV. No positive state was found to be stable in the gap.", "Counting from the valence-band top, the study from r²SCAN+rVV10's energies, in the same gap, has (0/−1) shallow, about 0.03 eV from the valence-band top by a hydrogen-like model.", "At a charge of −1, it has 2 Se at 3.31 Å, 6 Te at 3.51 to 3.62 Å and 1 Cu at 3.86 Å, where Ba had 2 Se at 3.29 Å, 6 Te at 3.53 to 3.62 Å and 1 Cu at 3.81 Å.", "In HSE06 some of the charge is in a band at a charge of 0, so that state is left out.", "These further numbers aren't settled. A state at a charge of 0 isn't counted, since some of the charge is in a band. If it is counted, then by HSE06's own states, at 0 and −1, (0/−1) lies 0.02 eV inside the valence band. The energy of so spread a hole depends on the cell. At its one k-point, the perfect crystal's highest filled level lies 0.29 eV below the valence-band top, and the hole gains up to 0.10 eV by exchange with itself."], "on_the_method": {"known_error": "Only two deep acceptors' levels were checked, which were 0.06 and 0.13 eV deeper than measured."}}, "run_times": {"this_property": ["Our DFT code, r²SCAN single point, 2 runs (12 atoms): 13 s (48 k-points) and 18 s (120 k-points) on 4 vCPUs (AMD EPYC).", "Our DFT code, r²SCAN single point with band energies (12 atoms, 80 k-points, bands at 71 k-points): 13 s on 16 vCPUs (AMD EPYC).", "Our DFT code, r²SCAN single point with band energies (12 atoms, 80 k-points, bands at 15 k-points): 19 s on 4 vCPUs (AMD EPYC).", "Our DFT code, HSE06 single point with band energies (12 atoms, 60 k-points, bands at 2 k-points): 3.5 min on 16 vCPUs (Intel Xeon).", "Our DFT code, HSE06 single point (12 atoms, 60 k-points): 2.0 min on 16 vCPUs (Intel Xeon).", "Our DFT code, r²SCAN single point with band energies (12 atoms, 81 k-points, bands at 4 k-points): 17 s on 4 vCPUs (Intel Xeon).", "Our DFT code, r²SCAN DFPT Γ-point phonons, permittivity and Born charges with their ground state (12 atoms, 80 k-points, 240-point k-mesh for the density and further k-points of its own for the field's response): 2.9 min on 16 vCPUs (Intel Xeon).", "pydefect, finite-size charge corrections, 8 runs: 2 to 3 s each on 4 vCPUs (AMD EPYC), summing to 18 s.", "Its runs, timed or not, include those on the perfect crystal, and the semilocal search for the defect's structures."]}}